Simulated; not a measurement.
{"formula": "CuFeSe4", "space_group": "P2_1/c", "property": "altermagnetism and spin splitting", "method": {"name": "r²SCAN", "program": "The DFT code and BoltzTraP2 26.3.1", "known_error": "Its classing of a given order agreed with a second analysis for all 137 antiferromagnets in our tests, and r²SCAN overstated the largest splitting by 40% in the one metal that we set against photoemission (Yang et al., arXiv:2405.12575)."}, "notes": ["In the calculated order, spins are opposed in all of the Fe–Fe pairs at 4.32 Å and in none at 6.10 Å. The real crystal's pattern can be another.", "The remaining notes are on the crystal's structure and ground state.", "Without a U, r²SCAN can turn an insulating sulfide or selenide with moments into a metal, as r²SCAN did GaV₄S₈ in our tests, though most such metals had no gap in HSE06 either.", "r²SCAN can give a metal moments that are too large, or that the real one lacks, and can choose the wrong order."], "structure": {"cell": {"a": 6.18, "b": 6.101, "c": 6.124, "beta": 90.17}, "sites": [["Cu", "2a", 0, 0, 0], ["Fe", "2d", 0.5, 0, 0.5], ["Se", "4e", 0.1117, 0.1106, 0.3891], ["Se", "4e", 0.3965, 0.6194, 0.383]], "relaxed_in": "r²SCAN", "starting_structure": "a guess, made by putting other elements into another crystal's structure, and relaxing or resizing it with learned potentials"}, "values": {"is_altermagnet": true, "largest_spin_moment_within_a_sphere_μB": 3.2, "wave_type": "d", "mean_splitting_in_the_top_1_eV_of_filled_states_eV": 0.063, "mean_splitting_in_the_bottom_1_eV_of_empty_states_eV": 0.067, "largest_splitting_in_those_filled_states_eV": 0.369, "largest_spin_polarisation_of_a_current_percent": null, "is_clearly_below_other_sorts_of_order": null, "best_other_order_less_best_altermagnet_meV_per_magnetic_atom": 51}, "ground_state": {"method": "r²SCAN", "program": "dft", "energy_above_hull_meV_per_atom": 52, "magnetic_order": "antiferromagnetic"}, "notes_on_the_results": {"notes": ["It is an altermagnet, of d-wave type. No translation or inversion takes one spin's atoms to the other's, but a twofold screw rotation does. So the two spins' bands are split, with a sign that changes across two surfaces through Γ. Of the orders that were searched, the best that isn't an altermagnet lies 54 meV per Fe higher. That compares the best order of each sort on the structure and k-points of the search's rougher runs, and so leaves out what each gains by relaxing. An order that alternates from cell to cell is no altermagnet. For each of the 7 distinct ways to double the cell, the one that is most like this order was also run, with no atom moved from this order's own relaxed structure. The lowest of those, which alternates across the (100) planes, lies 51 meV per Fe higher. The energy that is given for the best other order counts the lowest of the doubled cells too.", "The splittings leave out spin–orbit coupling, and are between each band and the same band of the other spin at its k-point. A mean splitting is over a mesh of 1,009 k-points that is skewed to keep off the planes where symmetry allows no splitting. The largest splitting found in the top 1 eV of the filled states is 0.37 eV, between −0.33 and +0.04 eV from the Fermi level, at a point near k = (0.31, 0.31, −0.07). Bands are paired in order of energy, which understates a splitting where they cross. By BoltzTraP2, at 300 K and with one relaxation time for both spins, a current is polarised by 5% at most, which is less than the k-mesh resolves. Here k is in the reciprocal axes of the conventional cell."]}, "run_times": {"this_property": ["r²SCAN single point with band energies (12 atoms, 392 k-points, bands at 504 k-points, spin-polarised): 99 s on 16 vCPUs (AMD EPYC).", "BoltzTraP2, band interpolation and Boltzmann transport for one spin (12 atoms, 6 bands, 450 irreducible k-points): 2 s on 16 vCPUs (Intel Xeon).", "r²SCAN single point, 8 runs (spin-polarised): from 36 s (12 atoms, 192 k-points) to 90 s (24 atoms, 96 k-points) on 16 vCPUs (AMD EPYC), summing to 8.4 min.", "Together these used 2.7 vCPU-hours."]}}